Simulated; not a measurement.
{"formula": "Cu6SnWS8", "space_group": "F-43m", "property": "surface energy and band edges", "of": {"face": "(3 3 1)", "terminations": ["2 Cu (out of Cu3Sn), with S at 0.23 Å, S (out of 3 S) at 0.38 Å, Cu (out of 3 Cu) at 1.25 Å, 2 S (out of 3 S) at 1.57 Å and W at 1.87 Å beneath it as cut", "S (out of 3 S), with S at 0.14 Å, 2 Cu (out of 3 Cu) at 0.36 Å, 2 S (out of 3 S) at 1.29 Å, CuSn (out of Cu3Sn) at 1.61 Å and W at 2.23 Å beneath it as cut"]}, "method": {"name": "r²SCAN on a slab", "program": "dft"}, "notes": ["The cut isn't flat, but goes round some atoms.", "The cut breaks 7.1 Cu–S (2.30 Å) bonds per nm², for the two new faces together.", "The slab's two sides differ, so its energy and stress are their means, and any pair of numbers is in the order of the terminations.", "The slab is bare and stoichiometric. A learned potential (PET-OMat) chose its cut.", "The values leave out spin–orbit coupling.", "The remaining notes are on the crystal's structure and ground state.", "r²SCAN puts Cu's and Ag's filled d levels too high, so such a compound's gap is typically 0.6 to 1.1 eV too narrow, and can close."], "caution": "Some of these results are doubtful; see the notes after them.", "structure": {"cell": {"a": 10.808}, "sites": [["Cu", "24f", 0.2515, 0, 0], ["Sn", "4c", 0.25, 0.25, 0.25], ["W", "4a", 0, 0, 0], ["S", "16e", 0.3803, 0.3803, 0.3803], ["S", "16e", 0.8795, 0.8795, 0.8795]], "relaxed_in": "r²SCAN", "starting_structure": "a calculated one from the Materials Cloud three-dimensional crystals database, as copied in the data set Massive Atomic Diversity", "slab": {"atoms": 128, "thickness_A": 19.8, "surface_cell": {"a": 7.64, "b": 17.09, "gamma": 77.1}}}, "values": {"mean_surface_energy_J_per_m2": null, "ionisation_energy_eV": null, "electron_affinity_eV": null}, "ground_state": {"method": "r²SCAN", "program": "dft", "energy_above_hull_meV_per_atom": 0, "magnetic_order": "none"}, "notes_on_the_results": {"notes": ["As cut, the slab seems to have an electric field inside, from a polar cut or from charge that passes between its sides, and it wasn't relaxed. Another termination of this face needn't have one. Such a field tilts a slab's levels, and makes its energy depend on its thickness. So its figures are unreliable, and none is given as a value.", "The remaining notes are on the crystal's structure and ground state.", "Learned potentials relaxed some other structures of this formula and put them higher, and DFT didn't calculate them, so one may still be lower."], "on_the_method": {"known_error": "None applies, since it gives no value."}}, "run_times": {"this_property": ["The learned potential PET-OMat, first guess at the structure, which DFT may not use (16 atoms): 10 s on 4 vCPUs (AMD EPYC).", "The learned potential PET-OMat, screening and relaxations of candidate slabs, 5 runs (at most 128 atoms): from 75 s (1 face) to 5.2 min (7 faces) on 16 vCPUs, summing to 17 min.", "r²SCAN relaxation in a fixed cell, 2 runs (9 k-points, cell with vacuum, 5 steps): 72 s (48 atoms) and 2.7 min (80 atoms) on 16 vCPUs (Intel Xeon).", "r²SCAN single point, 19 runs: from 14 s (48 atoms, 6 k-points, cell with vacuum) to 16 min (128 atoms, 32 k-points, cell with vacuum) on 16 vCPUs, summing to 66 min.", "r²SCAN single point, 5 runs (16 atoms): from 43 s (96 k-points) to 2.5 min (176 k-points) on 4 vCPUs (Intel Xeon), summing to 7.1 min.", "r²SCAN single point with band energies (80 atoms, 12 k-points, bands at 14 k-points, cell with vacuum): 4.8 min on 16 vCPUs (Intel Xeon).", "r²SCAN single point with band energies (16 atoms, 4×4×4 k-mesh, bands at 1 k-point): 16 s on 4 vCPUs (Intel Xeon).", "HSE06 single point, 2 runs: 30 s (16 atoms, 4×4×4 k-mesh) and 3.4 min (48 atoms, 6 k-points, cell with vacuum) on 16 vCPUs.", "Together these used 26 vCPU-hours.", "These runs were for 7 cuts of its faces together."]}}